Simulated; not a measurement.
{"series": "C on F's site in different crystals", "what_changes": "the host, in order of its band gap", "about": "These values are gathered from the members' own records, and the series may have further members that aren't given here. A pair of members is compared in the methods that have both. The methods disagree on it if two put it in opposite orders, each by more than any stated margin, and it's otherwise too close to tell if one is within that margin. Signs are counted likewise. A percentage is null where the mean size is within the margin. Agreement between methods doesn't show that they're right.", "quantities": [{"quantity": "the donor level, at which it stops being positive, in eV below the conduction-band bottom", "methods_and_checks": ["Each member is one guest atom in a supercell at one k-point, corrected for the cell's size, and usually by a larger cell in r²SCAN, which in narrow gaps has four. With VASP its structures were searched for in PBEsol and relaxed in r²SCAN, with rVV10 where that is named. The hybrids HSE06 and DD-RSH-CAM, in our DFT code, start mainly from those and from each other's, and r²SCAN's levels are set against HSE06's band edges, so the three aren't independent. Spin–orbit coupling is left out. Where an element has several sites, members may be on different ones. A value that isn't settled is left out, and the members' own records have further doubts. On 104 measured levels r²SCAN was 14% of the gap off on average, which passed our mark. It missed on 3d metals on a site and in Ge. On 105 measured levels HSE06 was 13% of the gap off on average, which passed our mark. It missed on 3d metals on a site, on interstitials and in Ge. On 98 measured levels DD-RSH-CAM was 16% of the gap off on average, which passed our mark. It missed on 3d metals on a site, on interstitials, in Ge, on single acceptors, on interstitial hydrogen and on 3d metals. The tests of the method as it's run here weren't blind: the calculation, and our rules for which values count, were refined after results on those cases had been seen, though nothing was fitted to them. In earlier blind tests against measurement, all three passed our mark on hydrogen and missed it on single donors, and r²SCAN passed it on 3d metals and missed it on single acceptors. A level in the gap is never negative, so the tally of signs says nothing here."], "members": [{"member": "YOF (R-3m)", "note": "It is (+1/−1) in each method.", "r²SCAN": 2.82, "HSE06": 2.68, "DD-RSH-CAM": 3.3}, {"member": "CaF2 (Fm-3m)", "r²SCAN": 4.92, "HSE06": 4.66, "DD-RSH-CAM": 5.84}, {"member": "MgF2 (P4_2/mnm)", "note": "It is (+2/0) in DD-RSH-CAM.", "r²SCAN": 5.25, "HSE06": 5.04, "DD-RSH-CAM": 6.56}, {"member": "AlF3 (R-3c)", "r²SCAN": 5.79, "HSE06": 5.53, "DD-RSH-CAM": 7.5}], "agreement": {"margin": 0.05, "all methods": {"on_each_member's_sign": {"agree": 4, "disagree": 0}, "on_each_pair's_order": {"agree": 6, "disagree": 0}}, "HSE06 against r²SCAN": {"on_each_member's_sign": {"agree": 4, "disagree": 0}, "on_each_pair's_order": {"agree": 6, "disagree": 0}, "mean_difference": -0.217, "mean_absolute_difference_as_percent_of_the_mean_size": 4.6, "mean_absolute_difference_in_changes_between_members_as_percent_of_their_mean_size": 4.4}, "DD-RSH-CAM against r²SCAN": {"on_each_member's_sign": {"agree": 4, "disagree": 0}, "on_each_pair's_order": {"agree": 6, "disagree": 0}, "mean_difference": 1.1, "mean_absolute_difference_as_percent_of_the_mean_size": 23.5, "mean_absolute_difference_in_changes_between_members_as_percent_of_their_mean_size": 44.2}}}, {"quantity": "the acceptor level, at which it turns negative, in eV above the valence-band top", "methods_and_checks": ["Each member is one guest atom in a supercell at one k-point, corrected for the cell's size, and usually by a larger cell in r²SCAN, which in narrow gaps has four. With VASP its structures were searched for in PBEsol and relaxed in r²SCAN, with rVV10 where that is named. The hybrids HSE06 and DD-RSH-CAM, in our DFT code, start mainly from those and from each other's, and r²SCAN's levels are set against HSE06's band edges, so the three aren't independent. Spin–orbit coupling is left out. Where an element has several sites, members may be on different ones. A value that isn't settled is left out, and the members' own records have further doubts. On 104 measured levels r²SCAN was 14% of the gap off on average, which passed our mark. It missed on 3d metals on a site and in Ge. On 105 measured levels HSE06 was 13% of the gap off on average, which passed our mark. It missed on 3d metals on a site, on interstitials and in Ge. On 98 measured levels DD-RSH-CAM was 16% of the gap off on average, which passed our mark. It missed on 3d metals on a site, on interstitials, in Ge, on single acceptors, on interstitial hydrogen and on 3d metals. The tests of the method as it's run here weren't blind: the calculation, and our rules for which values count, were refined after results on those cases had been seen, though nothing was fitted to them. In earlier blind tests against measurement, all three passed our mark on hydrogen and missed it on single donors, and r²SCAN passed it on 3d metals and missed it on single acceptors. A level in the gap is never negative, so the tally of signs says nothing here."], "members": [{"member": "YOF (R-3m)", "note": "It is (+1/−1) in each method.", "r²SCAN": 3.82, "HSE06": 3.96, "DD-RSH-CAM": 5.23}, {"member": "CaF2 (Fm-3m)", "r²SCAN": 7.01, "HSE06": 6.98, "DD-RSH-CAM": 10.08}, {"member": "MgF2 (P4_2/mnm)", "r²SCAN": 7.24, "HSE06": 7.13, "DD-RSH-CAM": 10.65}, {"member": "AlF3 (R-3c)", "r²SCAN": 6.75, "HSE06": 6.76, "DD-RSH-CAM": 10.18}], "agreement": {"margin": 0.05, "all methods": {"on_each_member's_sign": {"agree": 4, "disagree": 0}, "on_each_pair's_order": {"agree": 5, "disagree": 1}}, "HSE06 against r²SCAN": {"on_each_member's_sign": {"agree": 4, "disagree": 0}, "on_each_pair's_order": {"agree": 6, "disagree": 0}, "mean_difference": 0.0025, "mean_absolute_difference_as_percent_of_the_mean_size": 1.2, "mean_absolute_difference_in_changes_between_members_as_percent_of_their_mean_size": 7.5}, "DD-RSH-CAM against r²SCAN": {"on_each_member's_sign": {"agree": 4, "disagree": 0}, "on_each_pair's_order": {"agree": 5, "disagree": 1}, "mean_difference": 2.83, "mean_absolute_difference_as_percent_of_the_mean_size": 45.6, "mean_absolute_difference_in_changes_between_members_as_percent_of_their_mean_size": 60.8}}}, {"quantity": "formation energy from the elements at 0 K, with the Fermi level in mid-gap, in eV", "methods_and_checks": ["The guest comes from its element at 0 K, and any atom that it replaces returns to its own, so no compound limits their chemical potentials. The Fermi level is in the middle of HSE06's gap, and each method has its own lowest charge there. The elements have r²SCAN's structures and magnetic orders in each method, but for weak moments and moves worth under 0.05 eV, and any change that r²SCAN found in a larger supercell is added in each. Unless it's noted otherwise, the r²SCAN and rev-vdW-DF2 values are VASP's, shifted by our DFT code's difference from it on single points in r²SCAN. The HSE06 value comes from the same code and supercells as its levels, with no dispersion forces. The rev-vdW-DF2 value comes from single points in VASP on r²SCAN's structures and spins, at each charge within 0.5 eV of the lowest in r²SCAN. HSE06's and rev-vdW-DF2's formation energies haven't been checked against measurements."], "members": [{"member": "YOF (R-3m)", "note": "The charge in mid-gap is +1 in r²SCAN, +3 in HSE06, +1 in rev-vdW-DF2.", "r²SCAN": 10.43, "HSE06": 10.07, "rev-vdW-DF2": 10.38}, {"member": "CaF2 (Fm-3m)", "note": "The charge in mid-gap is 0 in r²SCAN, +1 in HSE06, 0 in rev-vdW-DF2.", "r²SCAN": 11.06, "HSE06": 11.12, "rev-vdW-DF2": 11.05}, {"member": "MgF2 (P4_2/mnm)", "r²SCAN": 11.39, "rev-vdW-DF2": 11.47}, {"member": "AlF3 (R-3c)", "r²SCAN": 11.2, "HSE06": 11.18, "rev-vdW-DF2": 10.9}], "agreement": {"margin": 0.1, "all methods": {"on_each_member's_sign": {"agree": 4, "disagree": 0}, "on_each_pair's_order": {"agree": 5, "disagree": 1}}, "rev-vdW-DF2 against r²SCAN": {"on_each_member's_sign": {"agree": 4, "disagree": 0}, "on_each_pair's_order": {"agree": 5, "disagree": 1}, "mean_difference": -0.07, "mean_absolute_difference_as_percent_of_the_mean_size": 1.0, "mean_absolute_difference_in_changes_between_members_as_percent_of_their_mean_size": 39.1}, "HSE06 against r²SCAN": {"on_each_member's_sign": {"agree": 3, "disagree": 0}, "on_each_pair's_order": {"agree": 2, "disagree": 0, "too_close_to_tell": 1}, "mean_difference": -0.107, "mean_absolute_difference_as_percent_of_the_mean_size": 1.3, "mean_absolute_difference_in_changes_between_members_as_percent_of_their_mean_size": 54.5}}}]}